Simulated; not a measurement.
{"formula": "TaB2", "space_group": "I4_1/amd", "property": "electric field gradients and quadrupole couplings", "method": {"name": "r²SCAN", "program": "dft", "known_error": "In our tests on 74 crystals, 83 quadrupole couplings of various elements lay typically 10% from the measured ones, and within 25% four times in five, though small ones can be far off."}, "notes": ["The gradients are for atoms at rest. Vzz is the tensor's principal value of largest size. A coupling is the size of eQVzz/h, for the isotope's tabulated quadrupole moment Q (Stone, IAEA, INDC(NDS)-0833, 2021).", "Spin–orbit coupling is left out, which can move the gradients at and beside Ta. In our tests it moved some heavy elements' by next to nothing, and Bi's in Bi₂Se₃ by over half."], "caution": "Some of these results are doubtful; see the notes after them.", "structure": {"origin_choice": 2, "cell": {"a": 3.189, "c": 10.739}, "sites": [["Ta", "4a", 0, 0.75, 0.125], ["B", "8e", 0, 0.25, 0.2917]], "relaxed_in": "r²SCAN", "starting_structure": "a calculated one from the Alexandria database"}, "values": {"sites": {"Ta": {"Vzz_1e21_V_per_m2": -5.45, "asymmetry": 0.0, "isotope": "181Ta", "quadrupole_coupling_size_MHz": 418, "highest_NQR_line_MHz": 89.5}, "B": {"Vzz_1e21_V_per_m2": 0.24, "asymmetry": 0.68, "Vzz_axis": "at right angles to c", "isotope": "11B", "quadrupole_coupling_size_MHz": 0.238, "highest_NQR_line_MHz": 0.128}}}, "ground_state": {"method": "r²SCAN", "program": "dft", "energy_above_hull_meV_per_atom": 75, "magnetic_order": "none"}, "notes_on_the_results": {"notes": ["By Löwdin's projections, B's p orbital along the axis of Vzz holds 0.84 electrons, and the two across it 0.89 each on average. These counts move charge from anions to cations, so they compare only between sites with like neighbours, and to about 0.03 electron. In our tests an imbalance of under 0.2 electron followed the gradient poorly.", "At Ta, a coarser mesh of k-points may change the gradient by up to a quarter, or by 0.04 × 10²¹ V/m² where it is small.", "The remaining notes are on the crystal's structure and ground state.", "Another structure of this formula, a measured one (COD 1510838) in space group P6/mmm, lies 11 meV per atom below the crystal."]}, "run_times": {"this_property": ["r²SCAN single point with electric field gradients (6 atoms, 7,776 k-points): 5 s on 16 vCPUs (AMD EPYC).", "r²SCAN single point with electric field gradients (6 atoms, 3,200 k-points): 8 s on 4 vCPUs (AMD EPYC).", "r²SCAN single point (6 atoms, 1,728 k-points): 6 s on 4 vCPUs (AMD EPYC).", "Together these used 2.3 vCPU-minutes."]}}